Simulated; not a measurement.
{"formula": "AgIr(SO4)2", "space_group": "C2/m", "property": "point defect", "of": {"defect": "O vacancy", "site": ["O", "4i", 0.2884, 0, 0.8865]}, "method": {"name": "HSE06 supercell at one k-point, with the atoms held where r²SCAN left them after a search in PBEsol, and corrected for its size", "program": "VASP 6.6.1, with our DFT code for the band gap and the permittivities, and pydefect 0.10.1 for the correction", "known_error": "Seven anion vacancies' levels were 0.5 eV from measured ones on average."}, "notes": ["VASP then ran HSE06 on one of the defect's structures and on the perfect cell, with the atoms held. Those are the states that were stable in r²SCAN or might become so, and the hybrid hasn't tested any other charge. The valence-band top is the perfect cell's highest level, moved by r²SCAN's step from its k-point to the true top, and the gap of 3.6 eV is HSE06's by our DFT code. These values leave out spin–orbit coupling, which hardly changes the ground state's gap.", "In such a compound of Ir, HSE06's gap may be too wide as well as too narrow, and the levels' depths err with it.", "The remaining notes are on the crystal's structure and ground state.", "r²SCAN puts Cu's and Ag's filled d levels too high, so such a compound's gap is typically 0.8 to 1.5 eV too narrow, and can close."], "caution": "Some of these results are doubtful; see the notes after them.", "structure": {"cell": {"a": 7.971, "b": 5.164, "c": 7.334, "beta": 93.21}, "sites": [["Ag", "2a", 0, 0, 0], ["Ir", "2c", 0, 0, 0.5], ["S", "4i", 0.3666, 0, 0.7143], ["O", "4i", 0.2544, 0, 0.5464], ["O", "4i", 0.2884, 0, 0.8865], ["O", "8j", 0.0209, 0.2643, 0.2932]], "relaxed_in": "r²SCAN", "starting_structure": "a calculated one, made by putting other elements into a structure from the Materials Project or the Crystallography Open Database and relaxing it with the learned potential PET-OMat"}, "values": {"host_band_gap_eV": 3.62, "stable_charges": [0], "further_charges_may_be_stable": true, "transition_levels": []}, "ground_state": {"method": "r²SCAN", "program": "our DFT code", "energy_above_hull_meV_per_atom": 0, "magnetic_order": "none"}, "notes_on_the_results": {"notes": ["Charges from +2 to 0 were calculated, in a supercell of 96 atoms whose images lie 10.5 Å apart. There, at one mean-value k-point, away from Γ, VASP relaxed six defect structures with PBEsol, and then, with r²SCAN, the best at each charge that the defect held. A relaxation stops, often at its first step in the second functional, once it is predicted to gain under 4 meV more in the first or 8 meV in the second, and that gain is counted. One that runs out of steps may have up to 50 meV left. The size correction (after Kumagai and Oba) uses a static permittivity of 5.0 to 9.9 by axis. Of three sites it is on the one that is lowest at a charge of +2, by 0.18 and 0.24 eV in PBEsol. Its other charges were started only there, and on another site its levels may differ.", "The defect is neutral at every Fermi level, with no level found in the gap. No positive state was found to be stable in the gap. No negative state was found to be stable in the gap.", "Counting from the valence-band top, the study from r²SCAN's energies, in the same gap, has no level in the gap.", "At a charge of 0, its nearest S (at first 1.44 Å away) moves about 0.1 Å inwards.", "At a charge of 0, HSE06 leaves a force of 0.8 eV/Å, net of any in the perfect cell, on an atom, so that state might gain up to some tenths of an eV by relaxing.", "No run was made at a negative charge, since the search stops where PBEsol shows no level of the defect's own for more electrons, so such a state isn't ruled out.", "The study in r²SCAN has these doubts, which the hybrid hasn't tested. At a charge of +2, the S that has lost its O may regain a fourth bond by sharing an anion from nearby. Two thirds of such vacancies relaxed to that form in our runs, but no starting structure had it, and this one may have missed it. Of eight that missed it and were repeated in a larger supercell, two reached it there, in zircon-type YVO₄ and ScVO₄, and their energies fell by 1.7 and 1.0 eV. So here the energy at +2 may be too high, and a level too low or missing."]}, "run_times": {"this_property": ["Our DFT code, r²SCAN single point (12 atoms, 64 k-points): 7 s on 4 vCPUs (Intel Xeon 6975P-C).", "Our DFT code, HSE06 single point with band energies (12 atoms, 64 k-points, bands at 3 k-points): 55 s on 16 vCPUs (Intel Xeon).", "Our DFT code, r²SCAN single point with band energies (12 atoms, 147 k-points, bands at 4 k-points): 7 s on 4 vCPUs (AMD EPYC 9R45).", "Our DFT code, r²SCAN DFPT Γ-point phonons, permittivity and Born charges with their ground state (12 atoms, 96 k-points, further k-points of its own for the field's response): 40 s on 16 vCPUs (AMD EPYC).", "pydefect, finite-size charge corrections, 5 runs: 2 to 4 s each on 4 vCPUs (AMD EPYC), summing to 14 s.", "Its runs, timed or not, include those on the perfect crystal, and the semilocal search for the defect's structures."]}}